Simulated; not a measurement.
{"title": "Diffusion of Sb through ZrB₂, by Zr vacancies", "series": ["Guests in ZrB₂, on the Zr site", "Sb in conducting borides, oxides and phosphides, on a metal's site"], "method": "Plane-wave PAW DFT in our DFT code, in a neutral periodic cell of the ideal crystal, of fixed size, at 0 K, with no zero-point energy or spin–orbit coupling. The learned potential PET-OMat-S 1.0 proposed starting structures, and gives none of the values. r²SCAN relaxed them with quicker settings: a 2×2×2 k-mesh, a smearing of 0.2 eV, coarser grids, larger cores for a host's late metals, and plane waves that fade out around 390 eV. r²SCAN's energies are single points at those structures, on a 5×5×5 mesh (interpolated from a coarser one) with that cutoff at 390 eV and a search for lower electronic and magnetic states, and are extrapolated from a smearing of 0.1 eV to none. PBEsol, RPBE and optB86b-vdW gave single points on the coarse mesh, with spin only where r²SCAN has moments and with those structures stretched to each one's own lattice, and take r²SCAN's correction for the mesh.", "search": "The potential found 12 forms and tried 72 paths between them. r²SCAN then made 18 relaxations, screened the saddles that could matter by single points, and made 10 climbing-image elastic bands, from bent starts. No saddle's vibrations were calculated. The search allows one vacancy, within 5.8 Å of the guest, and at most one host atom on a wrong site, so it leaves out clusters of vacancies. This is diffusion through the perfect lattice, while in a real film grain boundaries are often much faster.", "definitions": "The migration barrier is the highest saddle of the lowest path found on which the guest can travel without end, over the defect's lowest form. The pair has to travel as a whole, so the vacancy must also get round the guest, or leave it and come back. A binding energy is positive where the two attract. The activation energies are the highest saddle over the lone guest on its site, with and without the cost of making the vacancy, and hold at low temperature while few guests are paired. But where a vacancy costs less than the binding energy, most guests on these sites are paired in equilibrium, so the one with equilibrium vacancies counts from the pair, and equals the migration barrier. Clusters aren't allowed for. A guest that prefers another sort of site has to pay that difference too. A removed host atom goes to a reservoir at either of two limits. Each is where the host meets that pure element (hexagonal close-packed Zr; α-rhombohedral B) or, if that comes first, where the other element's vacancies cost nothing. Each method has its own limits, which are named as in r²SCAN. These are outer bounds, which ignore antisites, the host's other compounds and any that the guest would form. A relaxation volume is by how much the defect would swell the crystal at a fixed shape (which the bulk modulus also assumes), and directions are on the conventional cell's three axes.", "known_errors": "Against measurements, the main method's activation energies with equilibrium vacancies, taken at a pure element's chemical potential or midway between the two and not at these records' narrower limits, were 51% off on average (2.25 eV, and at worst 101% too high, for Mo in MoSi₂) for 10 cases in TiC, ZrC, NbC, NiAl, MoSi₂, TiSi₂, CoSi₂ and TiN, and 9 were too high. That misses our mark for the values. The other functionals erred alike. The cell's size and the search's limits explain a part. The rest, which wasn't tested, is probably that real samples are off stoichiometry, and diffuse by clusters of defects or along boundaries. So diffusion in a real film may be many decades faster. The barrier wasn't checked apart from the other terms. In tests, a final mesh 1.6 times as dense moved 9 barriers by 0.01 eV on average (0.4% of their size, and 0.03 eV at most), and 21 vacancies' formation energies by 0.03 eV on average (1.4% of their size, and 0.13 eV at most). Cells of twice the size moved 14 barriers by 0.09 eV on average (3.0% of their size, and 0.39 eV at most), and 12 vacancies' formation energies by 0.07 eV on average (2.3% of their size, and 0.29 eV at most). VASP in our DFT code's place moved 7 barriers by 0.01 eV on average (0.3% of their size, and 0.02 eV at most), and 4 vacancies' formation energies by 0.01 eV on average (0.3% of their size, and 0.02 eV at most). The search can miss a lower path or form. Of 53 routes that a test searched again, twice as hard and with other potentials, 4 ended with a saddle or a resting form over 0.1 eV lower, and 2 with one that much higher, by up to 23% of the barrier. Binding energies are less sure in proportion. The denser mesh moved 7 of them by 0.03 eV on average (9% of their size, and 0.06 eV at most), and the larger cells moved 10 by 0.04 eV (10%, and 0.14 eV at most).", "doubts": ["Some of these results are doubtful; see the notes after them."], "host": {"name": "ZrB₂", "structure": "AlB₂ type", "space_group": "P6/mmm (191)", "r²SCAN lattice constants, Å": [3.168, 3.168, 3.551], "r²SCAN bulk modulus, GPa": 243, "supercell": "192 sites, at least 12.67 Å from their images", "formation energy, eV per atom": {"r²SCAN": -1.07, "PBEsol": -1.08, "RPBE": -1.0, "optB86b-vdW": -1.05}, "r²SCAN mean Bader charges, e": {"Zr": 1.65, "B": -0.83}, "r²SCAN chemical potentials, in eV from the pure elements'": {"Zr-rich": {"Zr": 0.0, "B": -1.6}, "B-rich": {"Zr": -3.2, "B": 0.0}}}, "values": {"migration barrier, eV": {"r²SCAN": 4.83, "PBEsol": 5.08, "RPBE": 4.8, "optB86b-vdW": 4.92}, "vacancy's formation energy, eV": {"against pure Zr": {"r²SCAN": 5.22, "PBEsol": 5.71, "RPBE": 5.01, "optB86b-vdW": 5.39}, "Zr-rich": {"r²SCAN": 5.22, "PBEsol": 5.71, "RPBE": 5.01, "optB86b-vdW": 5.39}, "B-rich": {"r²SCAN": 2.02, "PBEsol": 2.47, "RPBE": 2.02, "optB86b-vdW": 2.24}}, "activation energy with equilibrium vacancies, eV": {"Zr-rich": {"r²SCAN": 9.35, "PBEsol": 10.15, "RPBE": 9.21, "optB86b-vdW": 9.69}, "B-rich": {"r²SCAN": 6.15, "PBEsol": 6.91, "RPBE": 6.22, "optB86b-vdW": 6.53}}, "binding energy of the lowest pair, eV": {"r²SCAN": 0.71, "PBEsol": 0.64, "RPBE": 0.6, "optB86b-vdW": 0.63}, "activation energy at a fixed concentration of vacancies, eV": {"r²SCAN": 4.12, "PBEsol": 4.44, "RPBE": 4.2, "optB86b-vdW": 4.29}, "r²SCAN binding energy of a pair 5.49 Å apart, partly with the quicker settings, eV": 0.02, "the path's highest hop that moves the guest": {"in which": "the guest moves 2.27 Å", "its top over the lowest pair, eV": {"r²SCAN": 0.73, "PBEsol": 0.88, "RPBE": 0.88, "optB86b-vdW": 0.84}}, "directions": "That barrier is for travel within the (0 0 1) plane or any equivalent. A vacancy that goes further than 5.8 Å from the guest wasn't tried, and might open more directions at that barrier.", "migration barrier in all three dimensions (an upper bound), eV": {"r²SCAN": 8.55, "PBEsol": 8.73, "RPBE": 8.12, "optB86b-vdW": 8.49}, "agreement": "r²SCAN, PBEsol, RPBE and optB86b-vdW put the migration barrier from 4.80 to 5.08 eV, a spread of 6% of r²SCAN's value."}, "rates": {"about": "Each is log₁₀ of a rate in s⁻¹, as ν exp(−E/kT) with that functional's energy. ν is 5.2 THz, the frequency in a sine-shaped well of the limiting hop's r²SCAN height, length and mass. That leaves out the entropy and the number of equivalent hops, which can add two or more decades, and an error of 0.1 eV is 0.75 decades at 400 °C.", "one pair's passages over the highest saddle": {"100 °C": {"r²SCAN": -52.6, "PBEsol": -55.9, "RPBE": -52.1, "optB86b-vdW": -53.7}, "400 °C": {"r²SCAN": -23.5, "PBEsol": -25.3, "RPBE": -23.2, "optB86b-vdW": -24.1}, "800 °C": {"r²SCAN": -10.0, "PBEsol": -11.1, "RPBE": -9.8, "optB86b-vdW": -10.4}}}, "the lowest form, in r²SCAN": {"form": "The guest is on a site of Zr, 0.45 Å from its centre. Empty site: Zr (2.7 Å from the guest).", "guest's nearest atoms' distances, Å": {"B": [2.39, 2.39, 2.39, 2.39, 2.66, 2.66, 2.66, 2.66, 2.88, 2.88, 2.88, 2.88], "Zr": [2.94, 2.94]}, "guest's Bader charge, e": 0.78, "guest's Bader volume, Å³": 16.9, "guest's moment, μB": 0.0, "relaxation volume, Å³": 0.4, "atoms around the guest (x y z from it, Å)": "B 1.39 -0.55 1.86; B 1.39 -0.55 -1.86; B -0.22 -1.48 1.86; B -0.22 -1.48 -1.86; B 1.37 1.32 1.86; B 1.37 1.32 -1.86; B -1.83 -0.53 1.86; B -1.83 -0.53 -1.86; B -0.22 2.21 1.83; B -0.22 2.21 -1.83; B -1.81 1.30 1.83; B -1.81 1.30 -1.83; Zr 2.92 0.36 0.00; Zr -1.77 -2.34 0.00; Zr 1.34 3.10 0.00; Zr -3.35 0.38 0.00"}, "the highest saddle, in r²SCAN": {"on a hop in which": "an atom of Zr moves 3.09 Å", "that atom's nearest atoms' distances, Å": {"B": [2.19, 2.19, 2.4, 2.4, 2.72, 2.72, 2.73, 2.73], "Sb": [2.66]}, "guest's nearest atoms' distances, Å": {"B": [2.39, 2.39, 2.5, 2.5, 2.51, 2.52, 2.77, 2.77, 2.78, 2.78, 3.11], "Zr": [2.66, 2.84, 2.85]}, "guest's Bader charge, e": 0.47, "guest's Bader volume, Å³": 16.0, "guest's moment, μB": 0.0, "relaxation volume, Å³": 6.5, "atoms around the guest (x y z from it, Å)": "B -0.01 1.46 1.89; B -0.01 1.46 -1.90; B 1.59 0.50 1.87; B 1.59 0.50 -1.87; B -1.61 0.50 1.87; B -1.61 0.50 -1.87; Zr -0.02 -2.66 0.00; B 1.55 -1.38 1.84; B 1.55 -1.38 -1.84; B -1.56 -1.38 1.84; B -1.56 -1.38 -1.84; Zr 1.59 2.36 0.00; Zr -1.61 2.36 0.00; B -0.01 -2.24 2.15; B -0.01 -2.25 -2.15; Zr 3.09 -0.46 0.00; Zr -3.10 -0.47 0.00"}, "path": {"about": "Energies here are r²SCAN's with the quicker settings, over form A, which is the lowest with the final ones. These hops can be repeated without end, and each round advances the guest by 1.58 Å along [1 0 0] on average.", "forms": {"A": {"energy, eV": 0.0, "form": "The guest is on a site of Zr, 0.45 Å from its centre. Empty site: Zr (2.7 Å from the guest)."}}, "hops": [{"from": "A", "to": "A", "in which": "an atom of Zr moves 3.09 Å", "top, eV": 4.78}, {"from": "A", "to": "A", "in which": "the guest moves 2.27 Å", "top, eV": 0.8}]}, "notes_on_the_results": {"doubts": ["A host atom's hop limits the path, and atoms can take wrong sites well under its top. Cycles with two host atoms on wrong sites weren't tried, so the barrier is an upper bound."]}, "run_times": ["r²SCAN relaxation of the perfect supercell, in our DFT code (192 atoms): 78 s on 16 vCPUs (AMD EPYC).", "r²SCAN single points at the full cutoff, on the fine mesh with a search for lower electronic states, and on the coarse mesh, in our DFT code, 2 runs (191 to 192 atoms): 706 to 953 s each on 16 vCPUs (AMD EPYC, Intel Xeon).", "single points in PBEsol, RPBE, optB86b-vdW, in our DFT code, 2 runs (191 to 192 atoms): 275 to 293 s each on 8 vCPUs (AMD EPYC, Intel Xeon).", "relaxations of a reference crystal or molecule in each functional, in our DFT code, 8 runs (2 to 36 atoms): 6 to 56 s each on 8 vCPUs (AMD EPYC).", "a search for forms and paths with the learned potential PET-OMat-S 1.0, which only proposes structures (191 atoms): 1,434 s on 8 vCPUs (AMD EPYC).", "a stretch of the search for the lowest path, which is many r²SCAN relaxations and elastic bands, in our DFT code (191 atoms): 299 s on one H100.", "r²SCAN single points at the full cutoff, on the fine mesh with a search for lower electronic states, and on the coarse mesh, in our DFT code, 5 runs (191 to 192 atoms): 30 to 42 s each on one H100.", "single points in PBEsol, RPBE, optB86b-vdW, in our DFT code, 2 runs (191 to 192 atoms): 15 to 23 s each on one H100.", "a search for single sites' forms with the learned potential PET-OMat-S 1.0, which only proposes structures, 2 runs (191 to 192 atoms): 74 to 496 s each on 4 vCPUs (Intel Xeon).", "r²SCAN relaxations of one site, in our DFT code, 2 runs (191 to 192 atoms): 77 to 115 s each on 8 vCPUs (AMD EPYC, AMD EPYC 9755)."]}